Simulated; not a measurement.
{"formula": "Mn3Al2Si3", "space_group": "P-1", "property": "surface energy and work function", "of": {"face": "(0 1 0)", "termination": "Si, with MnAl2 at 0.64 Å beneath it as cut"}, "method": {"name": "r²SCAN on a slab", "program": "dft", "known_error": "In our r²SCAN tests on four faces of Fe and Ni, work functions were 0.25 to 1.0 eV too low, and Fe's mean surface energy matched measurement; other magnets' are untested."}, "notes": ["The slab was started in the crystal's magnetic order, and no other was tried at the face.", "The surface stress is rough: in our test on one face of a metal, it went from 0.8 to 1.9 N/m with the mesh and the thickness.", "The moments are sizes, for each element's outermost atoms, however deep those lie. Each is within a sphere whose radius is about 0.4 of its atom's shortest bond, so a change in that bond at the face changes the value by that alone.", "The slab is bare and stoichiometric. A learned potential (PET-OMat) chose its cut and starting positions, from which r²SCAN relaxed it. A reconstruction may have been missed, and no other thickness was tried.", "The remaining notes are on the crystal's structure and ground state.", "r²SCAN can give a metal moments that are too large, or that the real one lacks, and can choose the wrong order."], "caution": "The crystal's structure or ground state is in some doubt; see the notes after the results.", "values": {"surface_energy_J_per_m2": 1.56, "work_function_eV": 4.63, "tensile_surface_stress_averaged_over_directions_N_per_m": 1.5, "outer_atoms_move_out_from_slab_middle_A": {"Si": -0.13}, "moment_within_spheres_of_topmost_atoms_μB": {"Mn": 2.25}, "their_moment_within_spheres_in_the_crystal_μB": {"Mn": 1.44}}, "structure": {"cell": {"a": 4.698, "b": 6.312, "c": 7.54, "alpha": 99.7, "beta": 106.91, "gamma": 101.34}, "sites": [["Mn", "2i", 0.0201, 0.3006, 0.4077], ["Mn", "2i", 0.1263, 0.3269, 0.0625], ["Mn", "2i", 0.3867, 0.0451, 0.2292], ["Al", "2i", 0.0783, 0.6617, 0.275], ["Al", "2i", 0.4084, 0.6787, 0.0213], ["Si", "2i", 0.1658, 0.9882, 0.8817], ["Si", "2i", 0.2754, 0.046, 0.5278], ["Si", "2i", 0.4541, 0.5645, 0.6525]], "relaxed_in": "r²SCAN", "starting_structure": "a guess, made by putting other elements into another crystal's structure, and relaxing or resizing it with learned potentials", "slab": {"atoms": 32, "thickness_A": 12.0, "surface_cell": {"a": 4.7, "b": 7.54, "gamma": 106.9}}}, "ground_state": {"method": "r²SCAN", "program": "dft", "energy_above_hull_meV_per_atom": 78, "magnetic_order": "antiferromagnetic"}, "notes_on_the_results": {"notes": ["The cut breaks 17.7 Mn–Al (2.47 to 2.64 Å), 8.9 Al–Al (2.57 to 2.88 Å), 5.9 Al–Si (2.82 Å), 5.9 Mn–Mn (2.73 to 2.85 Å), 5.9 Mn–Si (2.40 Å) and 3.0 Si–Si (2.49 Å) bonds per nm², besides 11.8 Al–Si (2.87 to 3.09 Å) contacts, for the two new faces together.", "The remaining notes are on the crystal's structure and ground state.", "Against the structure on which the magnetic orders were first compared, the lowest one's relaxation strains the crystal by up to 3.7% and shifts atoms by up to 0.42 Å."]}, "run_times": {"this_property": ["The learned potential PET-OMat, first guess at the structure, which DFT may not use (32 atoms): 11 s on 4 vCPUs (AMD EPYC).", "The learned potential PET-OMat, screening and relaxations of candidate slabs, 5 runs: from 49 s (at most 96 atoms, 1 face) to 3.2 min (at most 96 atoms, 9 faces) on 16 vCPUs, summing to 9.2 min.", "r²SCAN relaxation in a fixed cell, 4 runs (spin-polarised, cell with vacuum): from 2.0 min (32 atoms, 40 k-points, 6 steps) to 7.0 min (96 atoms, 15 k-points, 7 steps) on 16 vCPUs, summing to 15 min.", "r²SCAN single point, 7 runs (spin-polarised): from 2.8 min (32 atoms, 96 k-points, cell with vacuum) to 7.4 min (64 atoms, 60 k-points, cell with vacuum) on 16 vCPUs (Intel Xeon), summing to 33 min.", "Together these used 15 vCPU-hours.", "These runs were for 4 cuts of its faces together."]}}